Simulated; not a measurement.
{"formula": "SnS2", "space_group": "P-3m1", "property": "the elastic constants, and the bulk, shear and Young's moduli", "method": {"name": "small strains, starting from the crystal as relaxed in revPBE", "program": "our DFT code", "run_in": "revPBE", "as_run": ["Our DFT code strained the relaxed crystal, in revPBE."], "by_quantity": ["elastic constant C₁₁, elastic constant C₁₂, elastic constant C₁₃, elastic constant C₃₃, elastic constant C₄₄, elastic constant C₆₆: revPBE; from a calculation that gave no moduli"], "in_general": "The cell is strained slightly along each independent direction, its atoms are relaxed, and the elastic constants are read from the stresses, in the ground state's own method and magnetic order. The moduli are Hill's means for a dense polycrystal at 0 K. They say how a perfect crystal gives at first, and nothing of when it yields or breaks. Our DFT code, VASP or ABINIT gives the forces and stresses, and our own scripts fit the constants to them. Outside our DFT code they also relax the atoms, and they correct VASP's stress for its cutoff."}, "notes": ["Our DFT code strained the relaxed crystal, in revPBE."], "caution": "Some of these results are doubtful; see the notes after them.", "values": {"bulk_modulus_in_GPa": null, "shear_modulus_in_GPa": null, "Young's_modulus_in_GPa": null}, "structure": {"cell": {"a": 3.729, "c": 8.588}, "sites": [["Sn", "1a", 0, 0, 0], ["S", "2d", "1/3", "2/3", 0.1723]], "relaxed_in": "revPBE", "starting_structure": "a measured one from the Crystallography Open Database"}, "notes_on_the_results": {"notes": ["Elastic constants in GPa (atoms relaxed under strains of about 1%, x along a and y in the plane of a and b): C₁₁ = 77.6, C₁₂ = 18.9, C₁₃ = 0.0, C₃₃ = 0.2, C₄₄ = 0.2, C₁₄ = 0.0.", "Hill's mean would give a bulk modulus of 10.9 GPa and a shear modulus of 7.7 GPa. Those may be far off, and don't count as results, since the strain ε₃ costs too little to tell whether the crystal is mechanically stable."], "on_the_method": {"caveats": ["Its layers, chains or molecules are all but unbound in this functional, so its volume probably depends on where the relaxation stopped."]}}, "run_times": {"this_calculation": ["Our DFT code, revPBE relaxation in a fixed cell for the elastic constants, 5 runs (3 atoms, 243 k-points): from 1 s (1 step) to 7 s (4 steps) on 4 vCPUs (AMD EPYC), summing to 26 s."]}}